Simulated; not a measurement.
{"formula": "RhGeTe", "space_group": "Pbca", "property": "point defect", "of": {"defect": "N on Te's site"}, "method": {"name": "HSE06 supercell at one k-point, with the atoms held where r²SCAN left them after a search in PBEsol, and corrected for its size", "program": "VASP 6.6.1, with our DFT code for the band gap and the permittivities, and pydefect 0.10.1 for the correction", "known_error": "Only two deep acceptors' levels were checked, which were 0.06 and 0.13 eV deeper than measured."}, "notes": ["VASP then ran HSE06 on three of the defect's structures and on the perfect cell, with the atoms held. Those are the states that were stable in r²SCAN or might become so, and the hybrid hasn't tested any other charge. The valence-band top is the perfect cell's highest level, moved by r²SCAN's step from its k-point to the true top, and the gap of 0.7 eV is HSE06's by our DFT code. These values leave out spin–orbit coupling, which hardly changes the ground state's gap.", "Only the nearest neighbours are listed, so longer bonds may be left out."], "caution": "Some of these results are doubtful; see the notes after them.", "values": {"host_band_gap_eV": 0.66, "stable_charges": [0, -1], "transition_levels": [{"charges": "0/-1", "above_valence_band_eV": 0.14, "below_conduction_band_eV": 0.52}]}, "structure": {"cell": {"a": 6.39, "b": 6.423, "c": 11.611}, "sites": [["Rh", "8c", 0.0035, 0.1126, 0.1105], ["Ge", "8c", 0.1549, 0.7322, 0.5699], ["Te", "8c", 0.1161, 0.5022, 0.8261]], "relaxed_in": "r²SCAN", "starting_structure": "a calculated one from the Materials Project"}, "ground_state": {"method": "r²SCAN", "program": "our DFT code", "energy_above_hull_meV_per_atom": 0, "magnetic_order": "none"}, "notes_on_the_results": {"notes": ["Charges from +1 to −1 were calculated, in a supercell of 96 atoms whose images lie 12.8 Å apart. There, at one mean-value k-point, away from Γ, VASP relaxed twelve defect structures with PBEsol, and then, with r²SCAN, the best at each charge that the defect held. A relaxation stops, often at its first step in the second functional, once it is predicted to gain under 4 meV more in the first or 8 meV in the second, and that gain is counted. One that runs out of steps may have up to 50 meV left. The size correction (after Kumagai and Oba) uses a static permittivity of 26 to 29 by axis, from our DFT code's perturbation theory with r²SCAN. That functional gives this crystal a direct gap of only 0.49 eV, so the permittivity is a rough one, from a coarse k-mesh that avoids the points of high symmetry.", "As the Fermi level rises through the gap, the defect's charge goes from 0 to −1. (0/−1) lies 0.14 eV above the valence-band top and 0.52 eV below the conduction-band bottom. No positive state was found to be stable in the gap (though the crossing (+1/0) lies only 0.29 eV inside the valence band).", "Counting from the valence-band top, the study from r²SCAN's energies, in the same gap, has (0/−1) at 0.28 eV.", "At a charge of −1, it has 2 Ge at 1.97 to 1.99 Å and 2 Rh at 2.37 to 2.75 Å, where Te had 3 Rh at 2.70 Å and 1 Ge at 2.73 Å (of which 1 Rh is now 3.69 Å away), and lies 1.0 Å off the site. At a charge of 0, with one unpaired electron and 67% of the atoms' spin on one N, it has 1 Ge at 1.97 Å and 2 Rh at 2.19 to 2.46 Å, where Te had 3 Rh at 2.70 Å and 1 Ge at 2.73 Å (of which 1 Rh is now 3.52 Å away), and lies 0.7 Å off the site.", "The remaining notes are on the crystal's structure and ground state.", "The ground state's band edges weren't searched for again with spin–orbit coupling, so its gap with that may be too wide.", "In r²SCAN, a gap as narrow as this crystal's is often half the real one, or less."]}, "run_times": {"this_property": ["Our DFT code, r²SCAN single point (24 atoms, 18 k-points): 15 s on 4 vCPUs (Intel Xeon 6975P-C).", "Our DFT code, HSE06 single point with band energies (24 atoms, 54 k-points, bands at 5 k-points): 7.0 min on 32 vCPUs (AMD EPYC).", "Our DFT code, HSE06 single point (24 atoms, 54 k-points): 3.8 min on 32 vCPUs (AMD EPYC).", "Our DFT code, r²SCAN single point with band energies (24 atoms, 75 k-points, bands at 4 k-points): 35 s on 4 vCPUs (Intel Xeon 6975P-C).", "Our DFT code, r²SCAN DFPT permittivity and Born charges with their ground state (24 atoms, 18 k-points): 9.4 min on 16 vCPUs (AMD EPYC).", "Our DFT code, r²SCAN DFPT Γ-point phonons with their ground state (24 atoms, 18 k-points): 90 min on 16 vCPUs (AMD EPYC).", "pydefect, finite-size charge corrections, 13 runs: 2 to 3 s each on 4 vCPUs (AMD EPYC), summing to 32 s.", "Its runs, timed or not, include those on the perfect crystal, and the semilocal search for the defect's structures."]}}